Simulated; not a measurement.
{"molecule": "OsOF2", "what": "The cross section and rate for the ionisation of difluorooxoosmium by electrons, with its polarisability, in the gas", "formula": "F2OOs", "about": "Each species is calculated as one molecule in vacuum, in its lowest form found. Molecules are chosen to fill series, and some have never been made.", "series": ["The ions of MOF2, in the gas", "The ions of OsOₙF2, in the gas", "The ions of OsOFₙ, in the gas"], "method": {"structure": "The lowest form found of the neutral, a singlet, from starts that the learned potential OrbMol-v2 proposed. It was relaxed in ωB97X-D3(BJ), in PySCF.", "cross_section": "The binary-encounter-Bethe (BEB) model of Kim and Rudd (Phys. Rev. A 50, 3954), a formula with no fitted constant, on the binding and kinetic energies of Hartree–Fock orbitals from PySCF 2.15.1. Those are in def2-TZVP. The level with the largest share (100%) of the orbital that ωB97X-D3(BJ)'s ion lacks is moved to ωB97M-V's vertical ionisation energy, as is any that lies above that, and the others keep Hartree–Fock's energies, which are often too deep. The rates depend strongly on those levels, so they're rougher than the peak. It's the total over all the ions that a collision gives, but leaves out excitation followed by autoionisation. Orbitals of like energies are listed together. Atoms beyond Ne have that basis uncontracted, and SBKJC core potentials, after Huo and Kim (Chem. Phys. Lett. 319, 576). Ionisation from those cores is left out.", "on_G₀W₀'s_levels": "The same sum, on ωB97X-D3(BJ)'s orbitals in that basis, with their binding energies from PySCF's G₀W₀ (density-fitted, by analytic continuation), and with no level moved. Each estimates a band of the photoelectron spectrum, without spin–orbit coupling, though beyond about 20 eV a real band often breaks up into satellites. Levels that DFT puts deeper than 40 eV only keep DFT's energies, and are marked so. A level's make-up is Löwdin's, in the free atoms' orbitals.", "dipole_and_polarisability": "ωB97M-V without its VV10 term, in PySCF, with all electrons in x2c-TZVPPall and diffuse functions. The polarisability is the electronic part alone, from the dipole in small static fields."}, "checks_against_measurements": ["On 1 measured peak cross section of a transition metal's compound, BEB on Hartree–Fock's levels is off by 0.30 Å² (2.0%), but that is too few to judge. BEB on G₀W₀'s levels is off by 9.7%.", "The rates, and the cross sections away from the peak, aren't checked.", "On 23 measured first photoelectron bands of transition metals' compounds (mostly closed shells), G₀W₀ is off by a mean of 0.25 eV (2.6%) and at most 0.7 eV, which passes the limit of 5% that was set beforehand. Their deeper levels aren't checked.", "On 16 measured polarisabilities (of hydrides, halides, three metallocenes and OsO4), ωB97M-V is off by a mean of 0.31 Å³ (3.6%), which passes the limit of 6% that was set beforehand, as do its trends. It had no case like this one, so this counts as unchecked."], "vertical_ionisation_energy_eV": {"ωB97M-V": 10.13, "PBE0-D3(BJ)": 10.01, "r²SCAN-D4": 9.71, "B2GP-PLYP-D3(BJ)": 10.09, "CCSD(T)": 10.04}, "Hartree–Fock_orbitals_[binding_eV,kinetic_eV,electrons]": [[11.8, 49.0, 2], [12.4, 69.8, 2, "moved to the ionisation energy"], [16.2, 66.2, 2], [16.5, 59.4, 2], [17.3, 78.4, 2], [17.7, 83.6, 2], [18.8, 76.7, 4], [19.3, 76.4, 2], [20.1, 72.4, 4], [36.7, 83.9, 2], [43.0, 105.7, 4], [66.1, 56.8, 4], [67.6, 55.9, 2], [111.7, 42.8, 2], [562.8, 794.7, 2], [716.0, 1013.4, 4]], "BEB_cross_section_Å²": {"12 eV": 0.157, "15 eV": 0.595, "20 eV": 1.55, "30 eV": 3.87, "50 eV": 6.21, "70 eV": 7.12, "100 eV": 7.49, "200 eV": 6.72, "500 eV": 4.37, "1000 eV": 2.77}, "its_peak": {"eV": 104, "Å²": 7.5}, "BEB_rate_coefficient_for_Maxwellian_electrons_m³_per_s": {"kT = 2 eV": {"value": 9.6e-17, "with_the_methods'_highest_and_lowest_ionisation_energies": [9.6e-17, 1.2e-16]}, "kT = 3 eV": {"value": 8.4e-16, "with_the_methods'_highest_and_lowest_ionisation_energies": [8.4e-16, 9.5e-16]}, "kT = 5 eV": {"value": 6.2e-15, "with_the_methods'_highest_and_lowest_ionisation_energies": [6.2e-15, 6.6e-15]}, "kT = 10 eV": {"value": 3.8e-14, "with_the_methods'_highest_and_lowest_ionisation_energies": [3.8e-14, 3.9e-14]}}, "on_G₀W₀'s_levels": {"G₀W₀_levels_[binding_eV,kinetic_eV,electrons,make-up]": [[9.9, 70.0, 2, "79% Os 5d, 20% F 2p"], [10.1, 46.4, 2, "70% Os 5d, 23% Os 6s"], [14.8, 74.0, 2, "57% O 2p, 40% F 2p"], [15.2, 77.7, 4, "60% F 2p, 34% O 2p"], [15.4, 83.7, 2, "93% F 2p"], [16.1, 75.7, 2, "80% F 2p, 20% Os 5d"], [16.4, 64.7, 2, "37% F 2p, 33% O 2p"], [17.1, 79.2, 2, "81% F 2p"], [17.5, 68.8, 2, "36% O 2p, 31% F 2p"], [18.0, 70.9, 2, "48% F 2p, 29% Os 5d"], [31.2, 85.6, 2, "80% O 2s"], [36.8, 106.8, 4, "92% F 2s"], [58.7, 57.0, 4, "99% Os 5p", "DFT's"], [60.9, 56.0, 2, "95% Os 5p", "DFT's"], [100.0, 43.6, 2, "98% Os 5s", "DFT's"], [526.3, 793.9, 2, "100% O 1s", "DFT's"], [674.4, 1012.9, 4, "100% F 1s", "DFT's"]], "BEB_cross_section_Å²": {"10 eV": 0.00367, "12 eV": 0.354, "15 eV": 0.889, "20 eV": 2.47, "30 eV": 5.16, "50 eV": 7.73, "70 eV": 8.67, "100 eV": 8.97, "200 eV": 7.89, "500 eV": 5.05, "1000 eV": 3.18}, "its_peak": {"eV": 98, "Å²": 8.98}, "BEB_rate_coefficient_for_Maxwellian_electrons_m³_per_s": {"kT = 2 eV": 1.7e-16, "kT = 3 eV": 1.4e-15, "kT = 5 eV": 9.2e-15, "kT = 10 eV": 5.2e-14}, "agreement": "Its first level, at 9.95 eV, is 3% below ωB97M-V's vertical ionisation energy without its spin–orbit shift. Its peak is 20% above that on Hartree–Fock's levels, and its rate at kT = 3 eV is 62% above theirs."}, "in_ωB97M-V": {"dipole_moment_D": 0.88, "mean_polarisability_Å³": 5.9}, "atoms_in_ωB97X-D3(BJ)_Å": "Os 0.000 0.000 0.000; O 0.605 1.143 0.979; F -0.034 -1.823 0.303; F -0.799 0.248 -1.648", "run_times": ["ωB97X-D3(BJ) relaxations of a neutral species, with its vibrations, and its single points in four functionals and with spin–orbit coupling, and its ions at that structure, its Hartree–Fock orbitals and its dipole in small fields, in PySCF (4 atoms): 1,253 s on 4 vCPUs (AMD EPYC).", "a repeat of a neutral's Hartree–Fock orbitals, in PySCF (4 atoms): 9 s on 16 vCPUs (AMD EPYC).", "ωB97X-D3(BJ) single points of a neutral and its cation, with the neutral's Hartree–Fock orbitals and G0W0 levels, in PySCF (4 atoms): 22 s on 4 vCPUs (AMD EPYC)."]}